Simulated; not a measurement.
{"reaction": "Ge(CH2tBu)Cl3 → GeCl3 + CH2tBu", "what": "Loss of CH2tBu from trichloro(neopentyl)germane as a radical, in the gas", "ligands": {"CH2tBu": "neopentyl"}, "about": "Each species is calculated as one uncharged molecule in vacuum, in its lowest form found, whatever its form in a real solid, liquid or vapour. Molecules are chosen to fill series, and some have never been made.", "series": ["Loss of CH2tBu from M(CH2tBu)Cl3 as a radical, in the gas", "Loss of X from GeCl3X as a radical, in the gas"], "method": {"program": "The DFT code, in Gaussian basis sets, with all electrons and scalar relativity (X2C).", "structures": "Shapes, conformers and spins were searched with the learned potential OrbMol-v2. The lowest few of each spin were then relaxed in PBE0-D3(BJ), which also gave the harmonic vibrations. That used x2c-TZVPPall on C and H, and the energies' basis on other atoms.", "energies": "Single points on those structures, each with a search for lower electronic states, in x2c-TZVPPall (quadruple zeta from K on) with added diffuse functions, and with no counterpoise correction. Open shells are unrestricted, and so is a singlet where that lowers it. Each species has the spin that is lowest in ωB97M-V, which is the main method. ωB97M(2) is a double hybrid.", "CCSD(T)": "On restricted Hartree–Fock orbitals, in x2c-TZVPPall, plus MP2's change on going to x2c-QZVPPall with added diffuse functions. Hf to Hg instead have cc-pwCVTZ-PP and cc-pwCVQZ-PP, with core potentials. The valence is correlated, with any shells just under it, and the rest is frozen. It isn't extrapolated to a complete basis.", "thermal_terms": "An ideal gas at 1 bar, of rigid rotors with PBE0-D3(BJ)'s unscaled harmonic vibrations. The entropy of modes under about 100 cm⁻¹ is damped by Grimme's formula. Only one conformer counts, so entropies and free energies of floppy molecules are rough. All the methods share these terms, and the spin–orbit shift.", "charges_and_bond_orders": "Intrinsic charges and spin populations come from the DFT code's own form of intrinsic atomic orbitals, and bond orders are Wiberg–Mayer indices in similar orbitals.", "spin_orbit_coupling": "Only degenerate radicals' first-order lowering is counted, from their PBE0 orbitals, or for a free atom from the DFT code's built-in PBE atom."}, "check_against_measurements": "On 36 measured main-group bond enthalpies (nearly all to H, halogens or alkyls, and none of them to Ga or In), ωB97M-V is off by a mean of 10 kJ/mol (3.1%), and passes the marks that were set beforehand. Its changes between like molecules are 18% off, and 40 of the 40 clear ones have the right sign. The other methods' mean errors are PBE0-D3(BJ) 4.7% on 39, r²SCAN-D4 5.4% on 39, ωB97M(2) 3.3%, CCSD(T) 3.3% on 38. Cases that the two ωB97M functionals were probably fitted to don't count for those.", "check_of_the_search": "Of 139 random reactions that were searched again, with 2.5 times the effort and other random starts, 0 of 263 species and 2 of 32 saddles came out over 4 kJ/mol lower. The largest fall in a barrier was 41 kJ/mol (13%). The reaction enthalpies moved by a mean of 0.1 kJ/mol (0.04%). That leaves out 1 whose repeat hadn't ended.", "products_less_reactants": {"enthalpy_at_298_K_kJ_per_mol": {"ωB97M-V": 319.7, "PBE0-D3(BJ)": 308.2, "r²SCAN-D4": 288.2, "ωB97M(2)": 331.3, "CCSD(T)": 330.7}, "agreement": "The 5 values agree on its sign. They span 43 kJ/mol, or 13% of ωB97M-V's.", "its_parts_kJ_per_mol": {"ωB97M-V electronic energy": 333.6, "spin–orbit shift": 0.0, "PBE0-D3(BJ) zero-point energy": -16.4, "heating to 298 K": 2.5}, "PBE0-D3(BJ)_entropy_at_298_K_J_per_mol_K": 200, "ωB97M-V_Gibbs_energy_at_1_bar_kJ_per_mol": {"298 K": 260, "500 K": 218, "700 K": 176}, "D3(BJ)_dispersion's_part_of_PBE0's_value_kJ_per_mol": 20.1}, "the_broken_bond_in_PBE0-D3(BJ)": {"ligand": "CH2tBu", "distances_Å": {"Ge–C": 1.939}, "bond_order": 0.88, "relaxed_force_constant_N_per_m": 248, "ligand's_intrinsic_charge_e": -0.12, "ligand's_Bader_charge_e": -0.19, "electronic_energy_to_part_the_unrelaxed_fragments_kJ_per_mol": 352, "their_relaxation_afterwards_kJ_per_mol": {"the rest": -2, "the ligand": -29}}, "ceilings_on_the_rate": {"method": "A rough ceiling, as no path was searched: the equilibrium constant, times the rate at which the two products would rejoin if every collision of hard spheres 5 Å across did so, and at most kT/h. A barrier to rejoining, a change of spin or the need to line up makes the real rate lower, perhaps by powers of ten. It's the forward rate alone, in the high-pressure limit, so a small molecule at a reactor's pressure can be far slower, and a surface far faster. The rates aren't checked against measurements, and an error of 10 kJ/mol changes one 8-fold at 300 °C. The methods share their entropies, whose error can be tenfold too, and isn't in the spread.", "200 °C": {"log10_of_the_rate_per_s": {"ωB97M-V": -14.9, "PBE0-D3(BJ)": -13.7, "r²SCAN-D4": -11.5, "ωB97M(2)": -16.2, "CCSD(T)": -16.2}, "spread_across_methods_in_powers_of_ten": 4.8, "in_ωB97M-V": {"set_by": "the products' parting", "ΔH_kJ_per_mol": 319, "log10_of_the_prefactor_of_exp(−ΔH/RT)_per_s": 20.3}}, "300 °C": {"log10_of_the_rate_per_s": {"ωB97M-V": -8.8, "PBE0-D3(BJ)": -7.7, "r²SCAN-D4": -5.9, "ωB97M(2)": -9.8, "CCSD(T)": -9.8}, "spread_across_methods_in_powers_of_ten": 3.9, "in_ωB97M-V": {"set_by": "the products' parting", "ΔH_kJ_per_mol": 319, "log10_of_the_prefactor_of_exp(−ΔH/RT)_per_s": 20.3}}, "400 °C": {"log10_of_the_rate_per_s": {"ωB97M-V": -4.4, "PBE0-D3(BJ)": -3.5, "r²SCAN-D4": -2.0, "ωB97M(2)": -5.3, "CCSD(T)": -5.3}, "spread_across_methods_in_powers_of_ten": 3.3, "in_ωB97M-V": {"set_by": "the products' parting", "ΔH_kJ_per_mol": 318, "log10_of_the_prefactor_of_exp(−ΔH/RT)_per_s": 20.2}}}, "species": [{"species": "Ge(CH2tBu)Cl3", "name": "trichloro(neopentyl)germane", "formula": "C5H11Cl3Ge", "spin": "singlet", "starts_relaxed": {"by the learned potential": 24, "by DFT, until clearly higher": 3}, "in_PBE0-D3(BJ)": {"bonds_to_the_centre": [{"ligand": "CH2tBu", "count": 1, "distances_Å": {"Ge–C": 1.939}, "bond_order": 0.88, "relaxed_force_constant_N_per_m": 248, "ligand's_intrinsic_charge_e": -0.12}, {"ligand": "Cl", "count": 3, "distances_Å": {"Ge–Cl": 2.139}, "bond_order": 0.87, "relaxed_force_constant_N_per_m": 246, "ligand's_intrinsic_charge_e": -0.29}], "angles_degrees": {"C–Ge–Cl": [108, 112, 117], "Cl–Ge–Cl": [106]}, "centre's_charge_e": {"intrinsic": 1.02, "Bader": 1.83}, "dipole_moment_D": 3.44, "highest_filled_level_eV": -8.69, "orbital_gap_eV": 7.4, "zero_point_energy_kJ_per_mol": 405.5, "entropy_at_298_K_J_per_mol_K": 475, "strongest_harmonic_infrared_bands_[cm⁻¹,km/mol]": [[407, 30], [426, 162], [3040, 41], [3118, 69], [3125, 39]], "atoms_Å": "Ge 0.000 0.000 0.000; C 4.195 -0.632 -0.621; C 2.838 -0.994 -0.017; C 2.855 -0.686 1.477; C 2.576 -2.480 -0.240; C 1.784 -0.150 -0.744; H 4.209 -0.815 -1.698; H 4.434 0.421 -0.452; H 4.985 -1.234 -0.167; H 2.994 0.381 1.663; H 3.671 -1.224 1.963; H 1.925 -0.994 1.962; H 2.581 -2.723 -1.305; H 3.355 -3.075 0.242; H 1.616 -2.789 0.174; H 1.636 -0.499 -1.769; H 2.097 0.897 -0.801; Cl -0.883 -1.782 0.789; Cl -1.315 0.690 -1.542; Cl -0.092 1.458 1.564"}}, {"species": "GeCl3", "name": "germanium trichloride", "formula": "Cl3Ge", "spin": "doublet", "⟨S²⟩_in_ωB97M-V": 0.754, "starts_relaxed": {"by the learned potential": 16, "by DFT, until clearly higher": 3}, "in_PBE0-D3(BJ)": {"bonds_to_the_centre": [{"ligand": "Cl", "count": 3, "distances_Å": {"Ge–Cl": 2.149}, "bond_order": 0.96, "relaxed_force_constant_N_per_m": 230, "ligand's_intrinsic_charge_e": -0.26}], "angles_degrees": {"Cl–Ge–Cl": [109]}, "centre's_charge_e": {"intrinsic": 0.78, "Bader": 1.49}, "centre's_intrinsic_spin_population": 0.59, "dipole_moment_D": 1.15, "highest_filled_level_eV": -7.64, "orbital_gap_eV": 2.95, "zero_point_energy_kJ_per_mol": 9.8, "entropy_at_298_K_J_per_mol_K": 336, "strongest_harmonic_infrared_bands_[cm⁻¹,km/mol]": [[128, 3], [162, 4], [379, 9], [418, 183]], "atoms_Å": "Ge 0.000 0.000 0.000; Cl 1.586 -1.138 -0.899; Cl 0.638 2.044 0.179; Cl -0.378 -0.783 1.965"}}, {"species": "CH2tBu", "name": "neopentyl radical", "formula": "C5H11", "smiles": "[CH2]C(C)(C)C", "spin": "doublet", "⟨S²⟩_in_ωB97M-V": 0.753}], "run_times": ["search over shapes, conformers and spins, with the learned potential OrbMol-v2, 3 runs (4 to 20 atoms): 15 to 69 s each on 4 vCPUs (AMD EPYC).", "PBE0-D3(BJ) relaxations and vibrations, in the DFT code (20 atoms): 440 s on 8 vCPUs (AMD EPYC).", "single points in four functionals, with PBE0's charges and bond orders, in the DFT code (20 atoms): 193 s on 8 vCPUs (AMD EPYC).", "PBE0-D3(BJ) relaxations and vibrations, in the DFT code, 2 runs (4 to 16 atoms): 80 to 241 s each on 4 vCPUs (AMD EPYC).", "single points in four functionals, with PBE0's charges and bond orders, in the DFT code, 2 runs (4 to 16 atoms): 41 to 75 s each on 4 vCPUs (AMD EPYC).", "CCSD(T) in a triple-zeta basis, and MP2 in a quadruple-zeta one, in the DFT code (20 atoms): 497 s on 32 vCPUs (AMD EPYC).", "CCSD(T) in a triple-zeta basis, and MP2 in a quadruple-zeta one, in the DFT code (4 atoms): 48 s on 8 vCPUs (AMD EPYC).", "CCSD(T) in a triple-zeta basis, and MP2 in a quadruple-zeta one, in the DFT code (16 atoms): 175 s on 16 vCPUs (AMD EPYC).", "PBE0-D3(BJ) single points of the two unrelaxed fragments, in the DFT code (4 atoms): 6 s on 8 vCPUs (AMD EPYC)."]}